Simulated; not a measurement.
{"property": "hyperfine couplings of a paramagnetic defect, as ESR and ENDOR would see them", "host": "β-Ga₂O₃", "formula": "Ga2O3", "defect": "Ca on a site of Ga next to Fe on a site of Ga", "symbol": "Ca_Ga–Fe_Ga", "charge": -1, "spin_S": "5/2", "lies_on": "site 2 of Ga's 2 kinds (6 O at a mean 2.00 Å in the crystal) and site 2 of Ga's 2 kinds (6 O at a mean 2.00 Å in the crystal)", "method": "Every coupling is calculated by DFT, and not measured, in the plane-wave PAW program VASP 6.6.1 (a patched build), with the tensors as in Szász, Hornos, Marsman and Gali (Phys. Rev. B 88, 075202). Each is under its method's name: the screened hybrid HSE06; DD-PBE0, an unscreened hybrid with a share of 1/ε∞ = 0.265 of exact exchange (with ε∞ from r²SCAN in our DFT code); the meta-GGA r²SCAN; or the GGA PBEsol. With less exact exchange a trapped carrier tends to spread further. The cell has 170 sites, on r²SCAN's lattice from our DFT code, with the Γ point alone, a cutoff of 405 eV and the PAW files Ca_sv_GW, Fe_pv, Ga_d_GW and O. The starting structure and the spin came from an earlier search over sites, shapes and spins, in r²SCAN and HSE06 in our DFT code. HSE06 relaxed it at that spin, aiming at forces under 0.05 eV/Å. Each method was then made self-consistent at that one structure and spin, from HSE06's orbitals. The contact term includes VASP's perturbative term for the core's polarisation at Fe and O, which VASP finds with a GGA's potential in every method. It leaves out the frozen core's polarisation at Ca and Ga. No zero-field splitting is given, since this method can't give one for spins on heavier atoms or on separate anions. The calculation is scalar-relativistic, with no spin–orbit coupling, and so has no g shift and no orbital term. It has no vibrations either. Nuclear spins, moments and abundances are from EasySpin's table, after Stone (IAEA INDC(NDS)-0658 and 0650).", "lab_check": "For transition-metal guests' own nuclei, the method missed its check against 28 measured couplings: HSE06's median error in a coupling's size was 39%, with 8 within 30%. DD-PBE0's was 39%, r²SCAN's 51% and PBEsol's 48%. Even the 16 d³ and d⁵ ions of V to Fe, which have little orbital moment, were all too small in size in HSE06, by 30 to 57%. The 5 d⁷ and d⁸ ions of Co, Ni and Cu, whose orbital term is left out, were all too large, by 15 to 216%. For nuclei other than transition-metal guests' own, the method passed its check against 73 measured couplings of 45 centres: HSE06's median error in a coupling's size was 7%, with 65 within 30%. DD-PBE0's was 7%, r²SCAN's 10% and PBEsol's 19%. HSE06's median error in 16 measured quadrupole couplings' sizes was 8%, and 58 of 71 centres had the point group of their source's model. Signs weren't checked, and many of the measured values were read from abstracts or from others' tables. Another 8 measured centres have no finished calculation.", "known_error": "In tests in HSE06 on a few centres, the largest coupling of the atom with the most spin changed by up to 7% in a cell twice as large (5 centres, in SiC, AlN, Si₃N₄ and HfO₂), by up to 3% with a higher cutoff and finer grids (9 centres), and by under 1% when relaxed further (10). In the first two of those tests, weaker couplings changed by up to 11% and 6%. All of those were at the Γ point. For five more centres in smaller cells of InGaZnO₄, In₂O₃ and ZnO, three of them at a mean-value point, the higher cutoff and finer grids changed none by over 4%. In narrower gaps the spin reaches further, and the errors are larger: for Se⁺ in Si, in PBEsol, 512 sites on a mesh changed the nearest Si's coupling by about 20%, and a weaker one by over a factor of two. Each PAW file was tested on a few small radicals or free ions, against all-electron X2C in PySCF in the same functional, with the coupling's operator by our own code. Each isotope below has VASP's error in a for the worst test with s-like spin, and for the worst with pure p or d spin, whose a comes from polarisation alone, where there was such a test. Those errors are percentages of the all-electron HSE06 value, and a positive one lies on the side away from zero. With p or d spin, much of r²SCAN's and PBEsol's difference from HSE06 in a is this error in the core's treatment, so b and the atoms' spins compare the functionals more fairly. The field gradients weren't tested in that way. Quadrupole couplings of B, Zn, Ga, Ge and In may be somewhat off. Searching 61 defects again, with three times the random moves, found a lower state at 7 of their 183 stable charges (4%).", "definitions": "Couplings are for H = S·A·I, with the state's whole spin S, and include the sign of the isotope's magnetic moment. The isotropic part a is the contact term. The axial part b is half of the dipolar principal value of largest size, so an axial tensor has a + 2b along its axis and a − b across it. At g = 2, 28.0 MHz splits a line by 1 mT. Vzz is the electric field gradient's principal value of largest size, and η is |Vxx − Vyy|/|Vzz|. In the methods other than HSE06, b and Vzz are from the principal values whose axes lie nearest to HSE06's. An atom's spin is the net spin, in electrons, of all the space that is nearer to it than to any other atom, so a vacancy's is shared among its neighbours. The parts by angular momentum are those within its PAW sphere, which misses much of a diffuse orbital and can take in some of a neighbour's. Places are in Å from the defect's middle. They and the axes are in the Cartesian frame of the primitive cell below. A small v is a vacancy.", "notes": ["Spin lies in the d shell of Fe. Except in high-spin d⁵ and octahedral d³, the missing orbital term can change its couplings by up to a factor of three, or even their sign."], "structure_in_HSE06": {"in_words": "One Ca lies on a 6-fold site of Ga, with 6 O at 2.16 to 2.31 Å. One Fe lies on a 6-fold site of Ga, with 6 O at 1.88 to 2.13 Å. Those two atoms are 3.08 Å apart.", "atoms_as_element_x_y_z_spin": ["Ca -0.01 -1.54 -0.03 0.00", "Fe 0.01 1.54 0.03 4.29", "O 0.48 0.24 -1.25 0.19", "O 0.35 3.11 -1.12 0.12", "O -1.96 1.50 -0.31 0.09", "O -0.12 0.14 1.55 0.09", "O 1.96 1.55 0.76 0.08", "O -0.14 3.10 1.47 0.06", "O -2.14 -1.53 -0.35 0.00", "O 0.49 -3.31 -1.22 0.00", "O 2.07 -1.53 0.86 0.00", "O -0.12 -3.23 1.54 0.00"]}, "spin_on_all_atoms_by_element": {"HSE06": {"Ca": 0.0, "Fe": 4.29, "Ga": 0.04, "O": 0.67}, "DD-PBE0": {"Ca": 0.0, "Fe": 4.3, "Ga": 0.04, "O": 0.66}, "r²SCAN": {"Ca": 0.0, "Fe": 4.17, "Ga": 0.05, "O": 0.78}, "PBEsol": {"Ca": 0.0, "Fe": 4.02, "Ga": 0.07, "O": 0.9}}, "isotopes": {"⁵⁷Fe": {"I": "1/2", "γ/2π_MHz/T": 1.379, "natural_abundance_percent": 2.119, "tests_on_radicals": {"with pure d spin": {"all_electron_a_in_HSE06_MHz": -40.0, "VASP's_error_percent": {"HSE06": -3, "r²SCAN": 23, "PBEsol": 2}}}}, "⁴³Ca": {"I": "7/2", "γ/2π_MHz/T": -2.869, "Q_barn": -0.0408, "natural_abundance_percent": 0.135, "tests_on_radicals": {"with s-like spin": {"all_electron_a_in_HSE06_MHz": -299, "VASP's_error_percent": {"HSE06": 2, "r²SCAN": 3, "PBEsol": 3}}, "VASP's_error_in_b_in_HSE06_percent": -3}}, "¹⁷O": {"I": "5/2", "γ/2π_MHz/T": -5.774, "Q_barn": -0.0256, "natural_abundance_percent": 0.038, "tests_on_radicals": {"with s-like spin": {"all_electron_a_in_HSE06_MHz": -275, "VASP's_error_percent": {"HSE06": 3, "r²SCAN": 15, "PBEsol": 6}}, "with pure p spin": {"all_electron_a_in_HSE06_MHz": -58.8, "VASP's_error_percent": {"HSE06": 5, "r²SCAN": 69, "PBEsol": 19}}, "VASP's_error_in_b_in_HSE06_percent": 2}}, "⁶⁹Ga": {"I": "3/2", "γ/2π_MHz/T": 10.248, "Q_barn": 0.171, "natural_abundance_percent": 60.108, "tests_on_radicals": {"with s-like spin": {"all_electron_a_in_HSE06_MHz": 1783, "VASP's_error_percent": {"HSE06": -1, "r²SCAN": -3, "PBEsol": 0}}, "with pure p spin": {"all_electron_a_in_HSE06_MHz": -310, "VASP's_error_percent": {"HSE06": 22, "r²SCAN": 31, "PBEsol": 5}}, "VASP's_error_in_b_in_HSE06_percent": -2}}}, "about_the_shells": "No symmetry was imposed on the runs. The approximate point group has those of the crystal's operations that keep the nearby atoms within 0.07 Å (0.2 Å in a flexible network, if its bonds match), and the main spins and their couplings within 15%, in HSE06 or on a mesh if one was run. Spins and tensors are averaged over it, since the supercell and its k-point often have less symmetry than the defect. Where they split like nuclei by more than that, the group found is too low. A shell is the nuclei of one element that lie about as far from the defect's middle and whose principal values match within about 5% of the largest, by symmetry or by chance. Its values are their mean, and its place, neighbours and axis are those of one of them. Only the defect's own atoms, those with the most spin and the most strongly coupled are given, and none that lies nearly as close to the defect's image in the next cell. The values are for one frozen structure, whose spin can be gathered on fewer atoms than ESR finds. A real centre that hops or tunnels between like distortions shows their average, and one on another of the host's sites may differ.", "approximate_point_group": "C1", "shells": [{"nucleus": "⁵⁷Fe", "count": 1, "role": "the defect's own and the one with the most spin in HSE06", "place_Å": "0.01 1.54 0.03", "neighbours": "6 O at 1.88 to 2.13 Å", "spin_on_each_atom": {"HSE06": 4.287, "DD-PBE0": 4.299, "r²SCAN": 4.173, "PBEsol": 4.024}, "spin_in_its_sphere_in_HSE06": {"s": 0.012, "p": 0.022, "d": 4.216}, "isotropic_a_MHz": {"HSE06": -20.8, "DD-PBE0": -21.1, "r²SCAN": -16.6, "PBEsol": -16.4}, "core's_part_of_a_in_HSE06_MHz": -29.8, "axial_b_MHz": {"HSE06": 0.08, "DD-PBE0": 0.07, "r²SCAN": 0.09, "PBEsol": 0.13}, "principal_values_in_HSE06_MHz": [-20.9, -20.8, -20.6], "axis_of_b_in_HSE06": "0.70 -0.70 0.14"}, {"nucleus": "⁴³Ca", "count": 1, "role": "the defect's own", "place_Å": "-0.01 -1.54 -0.03", "from_the_nearest_atom_with_the_most_spin_Å": 3.08, "neighbours": "6 O at 2.16 to 2.31 Å", "spin_on_each_atom": {"HSE06": 0.0, "DD-PBE0": 0.0, "r²SCAN": 0.001, "PBEsol": 0.004}, "spin_in_its_sphere_in_HSE06": {"s": 0.001, "d": -0.001}, "isotropic_a_MHz": {"HSE06": -0.41, "DD-PBE0": -0.4, "r²SCAN": -0.57, "PBEsol": -0.91}, "axial_b_MHz": {"HSE06": -0.17, "DD-PBE0": -0.17, "r²SCAN": -0.18, "PBEsol": -0.21}, "principal_values_in_HSE06_MHz": [-0.76, -0.25, -0.22], "axis_of_b_in_HSE06": "0.07 0.99 -0.08", "quadrupole_coupling_eQVzz/h_MHz": {"HSE06": -2.83, "DD-PBE0": -2.83, "r²SCAN": -2.84, "PBEsol": -2.7}, "η_in_HSE06": 0.08}, {"nucleus": "¹⁷O", "count": 1, "place_Å": "-1.96 1.50 -0.31", "from_the_nearest_atom_with_the_most_spin_Å": 1.99, "neighbours": "2 Ga at 1.83 to 1.85 Å and 1 Fe at 1.99 Å", "spin_on_each_atom": {"HSE06": 0.095, "DD-PBE0": 0.093, "r²SCAN": 0.108, "PBEsol": 0.125}, "spin_in_its_sphere_in_HSE06": {"s": 0.009, "p": 0.071}, "isotropic_a_MHz": {"HSE06": -15.6, "DD-PBE0": -15.6, "r²SCAN": -18.0, "PBEsol": -17.2}, "core's_part_of_a_in_HSE06_MHz": 2.23, "axial_b_MHz": {"HSE06": -1.92, "DD-PBE0": -1.92, "r²SCAN": -1.85, "PBEsol": -1.54}, "principal_values_in_HSE06_MHz": [-19.5, -14.7, -12.7], "axis_of_b_in_HSE06": "0.99 0.00 0.15", "quadrupole_coupling_eQVzz/h_MHz": {"HSE06": 6.07, "DD-PBE0": 6.06, "r²SCAN": 5.85, "PBEsol": 5.75}, "η_in_HSE06": 0.15}, {"nucleus": "¹⁷O", "count": 1, "place_Å": "0.48 0.24 -1.25", "from_the_nearest_atom_with_the_most_spin_Å": 1.88, "neighbours": "1 Ga at 1.80 Å, 1 Fe at 1.88 Å and 1 Ca at 2.21 Å", "spin_on_each_atom": {"HSE06": 0.189, "DD-PBE0": 0.186, "r²SCAN": 0.214, "PBEsol": 0.245}, "spin_in_its_sphere_in_HSE06": {"s": 0.01, "p": 0.15}, "isotropic_a_MHz": {"HSE06": -15.5, "DD-PBE0": -15.5, "r²SCAN": -18.2, "PBEsol": -14.9}, "core's_part_of_a_in_HSE06_MHz": 5.02, "axial_b_MHz": {"HSE06": -1.95, "DD-PBE0": -1.96, "r²SCAN": -1.82, "PBEsol": -1.31}, "principal_values_in_HSE06_MHz": [-19.4, -15.0, -12.1], "axis_of_b_in_HSE06": "-0.40 0.78 0.49", "quadrupole_coupling_eQVzz/h_MHz": {"HSE06": -4.42, "DD-PBE0": -4.43, "r²SCAN": -4.21, "PBEsol": -4.06}, "η_in_HSE06": 0.27}, {"nucleus": "¹⁷O", "count": 1, "place_Å": "0.35 3.11 -1.12", "from_the_nearest_atom_with_the_most_spin_Å": 1.98, "neighbours": "2 Ga at 1.82 to 1.92 Å and 1 Fe at 1.98 Å", "spin_on_each_atom": {"HSE06": 0.119, "DD-PBE0": 0.117, "r²SCAN": 0.136, "PBEsol": 0.155}, "spin_in_its_sphere_in_HSE06": {"s": 0.008, "p": 0.094}, "isotropic_a_MHz": {"HSE06": -13.4, "DD-PBE0": -13.4, "r²SCAN": -15.5, "PBEsol": -13.8}, "core's_part_of_a_in_HSE06_MHz": 3.11, "axial_b_MHz": {"HSE06": -2.59, "DD-PBE0": -2.6, "r²SCAN": -2.61, "PBEsol": -2.28}, "principal_values_in_HSE06_MHz": [-18.6, -12.2, -9.44], "axis_of_b_in_HSE06": "0.24 0.82 -0.52", "quadrupole_coupling_eQVzz/h_MHz": {"HSE06": 4.18, "DD-PBE0": 4.18, "r²SCAN": 3.93, "PBEsol": 3.82}, "η_in_HSE06": 0.92}, {"nucleus": "¹⁷O", "count": 1, "place_Å": "-0.12 0.14 1.55", "from_the_nearest_atom_with_the_most_spin_Å": 2.07, "neighbours": "2 Ga at 1.83 to 1.97 Å, 1 Fe at 2.07 Å and 1 Ca at 2.31 Å", "spin_on_each_atom": {"HSE06": 0.086, "DD-PBE0": 0.085, "r²SCAN": 0.098, "PBEsol": 0.111}, "spin_in_its_sphere_in_HSE06": {"s": 0.007, "p": 0.068}, "isotropic_a_MHz": {"HSE06": -11.5, "DD-PBE0": -11.4, "r²SCAN": -13.2, "PBEsol": -12.0}, "core's_part_of_a_in_HSE06_MHz": 2.2, "axial_b_MHz": {"HSE06": -2.38, "DD-PBE0": -2.38, "r²SCAN": -2.45, "PBEsol": -2.31}, "principal_values_in_HSE06_MHz": [-16.2, -9.71, -8.43], "axis_of_b_in_HSE06": "-0.01 0.75 -0.67", "quadrupole_coupling_eQVzz/h_MHz": {"HSE06": 4.23, "DD-PBE0": 4.24, "r²SCAN": 4.11, "PBEsol": 3.99}, "η_in_HSE06": 0.77}, {"nucleus": "¹⁷O", "count": 1, "place_Å": "1.96 1.55 0.76", "from_the_nearest_atom_with_the_most_spin_Å": 2.08, "neighbours": "3 Ga at 1.85 to 2.11 Å and 1 Fe at 2.08 Å", "spin_on_each_atom": {"HSE06": 0.08, "DD-PBE0": 0.079, "r²SCAN": 0.089, "PBEsol": 0.097}, "spin_in_its_sphere_in_HSE06": {"s": 0.006, "p": 0.063}, "isotropic_a_MHz": {"HSE06": -9.72, "DD-PBE0": -9.73, "r²SCAN": -11.1, "PBEsol": -9.89}, "core's_part_of_a_in_HSE06_MHz": 2.12, "axial_b_MHz": {"HSE06": -2.95, "DD-PBE0": -2.93, "r²SCAN": -3.12, "PBEsol": -3.06}, "principal_values_in_HSE06_MHz": [-15.6, -6.92, -6.64], "axis_of_b_in_HSE06": "0.91 0.00 0.41", "quadrupole_coupling_eQVzz/h_MHz": {"HSE06": -2.88, "DD-PBE0": -2.87, "r²SCAN": -2.78, "PBEsol": -2.82}, "η_in_HSE06": 0.44}, {"nucleus": "⁶⁹Ga", "count": 1, "place_Å": "-0.11 0.03 -2.94", "from_the_nearest_atom_with_the_most_spin_Å": 3.33, "neighbours": "4 O at 1.80 to 1.86 Å", "spin_on_each_atom": {"HSE06": 0.011, "DD-PBE0": 0.011, "r²SCAN": 0.013, "PBEsol": 0.017}, "spin_in_its_sphere_in_HSE06": {"s": 0.003, "p": 0.006, "d": 0.004}, "isotropic_a_MHz": {"HSE06": 12.6, "DD-PBE0": 12.3, "r²SCAN": 15.8, "PBEsol": 19.9}, "axial_b_MHz": {"HSE06": 1.19, "DD-PBE0": 1.17, "r²SCAN": 1.26, "PBEsol": 1.42}, "principal_values_in_HSE06_MHz": [14.9, 11.7, 11.1], "axis_of_b_in_HSE06": "0.34 0.09 0.93", "quadrupole_coupling_eQVzz/h_MHz": {"HSE06": -15.1, "DD-PBE0": -15.2, "r²SCAN": -14.4, "PBEsol": -13.9}, "η_in_HSE06": 0.68}], "agreement_between_methods": {"about": "Each is against HSE06. The overlap is 1 − Σ|s − s′|/Σ(|s| + |s′|) over all atoms, and is 1 where their spins are the same. The counts and the mean are over the shells above that have a principal value of 5 MHz or more in HSE06, and the mean is of the changes' sizes, in the principal value whose axis lies nearest to that of HSE06's largest. DD-PBE0 has nearly HSE06's share of exact exchange in this host, so their agreement is little test.", "DD-PBE0": {"overlap_of_the_atoms'_spins": 1.0, "shells_with_the_same_sign_of_a": "7 of 7", "same_strongest_shell": true, "mean_change_in_the_largest_principal_value_percent": 1}, "r²SCAN": {"overlap_of_the_atoms'_spins": 0.98, "shells_with_the_same_sign_of_a": "7 of 7", "same_strongest_shell": false, "mean_change_in_the_largest_principal_value_percent": 14}, "PBEsol": {"overlap_of_the_atoms'_spins": 0.95, "shells_with_the_same_sign_of_a": "7 of 7", "same_strongest_shell": false, "mean_change_in_the_largest_principal_value_percent": 13}}, "host_crystal": {"space_group": "C2/m", "primitive_cell_Å": ["0.0000 3.0398 0.0000", "-1.3888 0.0000 5.6410", "6.1283 -1.5199 0.0022"], "supercell_matrix": [[-2, -2, -1], [-4, 1, 0], [1, -1, -2]], "nearest_image_Å": 12.6}, "run_times": ["a rough start in PBEsol or PBEsol+U, an HSE06 relaxation, and the couplings in HSE06 and then in the three other methods, in VASP (170 atoms): 5,885 s on 32 vCPUs (Intel Xeon)."]}